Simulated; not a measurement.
{"formula": "InSe3", "space_group": "P1", "property": "point defect", "of": {"defect": "As on Se's site", "site": ["Se", "1a", 0.9793, 0.7258, 0.347]}, "method": {"name": "r²SCAN+rVV10 supercell at one k-point, searched from several starting structures in PBEsol, corrected for its size, and set against HSE06's band edges", "program": "VASP 6.6.1, with our DFT code for the band edges and the permittivity, and pydefect 0.10.1 for the correction", "known_error": "Twenty-four acceptors' levels were 0.26 eV from measured ones on average, and mostly too deep, and localised holes were up to 0.8 eV too deep; formation energies were 0.5 eV off for Schottky and Frenkel pairs, nearly all in halides, and a like calculation of neutral oxygen vacancies was 0.8 eV off."}, "notes": ["Only the nearest neighbours are listed, so longer bonds may be left out."], "caution": "Some of these results are doubtful; see the notes after them.", "values": {"host_band_gap_eV": 1.4, "stable_charges": [0, -1], "further_charges_may_be_stable": true, "transition_levels": [{"charges": "0/-1", "above_valence_band_eV": 0.39, "below_conduction_band_eV": 1.01, "kind": "hole localised at the defect"}], "formation_energy_with_fermi_level_at_valence_band_top_eV": {"0": 0.56, "-1": 0.95}, "formation_energy_with_fermi_level_in_mid_gap_eV": 0.25, "growth_for_these_energies": {"favours_the_defect": "most", "chemical_potentials_from_elements_at_0_K_eV": {"As": -0.34, "Se": 0.0}, "in_equilibrium_with": ["the phases into which the crystal would decompose, in its place", "elemental Se", "solid As₂Se₃ from the Materials Project"]}, "unpaired_electrons": {"0": 1, "-1": 0}}, "structure": {"cell": {"a": 4.102, "b": 7.622, "c": 8.078, "alpha": 67.22, "beta": 84, "gamma": 81}, "sites": [["In", "1a", 0, 0, 0], ["In", "1a", 0.4339, 0.4613, 0.7293], ["Se", "1a", 0.2597, 0.8247, 0.5396], ["Se", "1a", 0.4144, 0.5359, 0.2465], ["Se", "1a", 0.4706, 0.2672, 0.5252], ["Se", "1a", 0.5559, 0.9015, 0.8641], ["Se", "1a", 0.9059, 0.3609, 0.9621], ["Se", "1a", 0.9793, 0.7258, 0.347]], "relaxed_in": "r²SCAN+rVV10", "starting_structure": "a calculated one from the Alexandria database"}, "ground_state": {"method": "r²SCAN+rVV10", "program": "our DFT code", "energy_above_hull_meV_per_atom": 85, "magnetic_order": "none"}, "notes_on_the_results": {"notes": ["Charges from +1 to −1 were calculated, in a supercell of 48 atoms whose images lie 10.9 Å apart. There, at one mean-value k-point, away from Γ, VASP relaxed eleven defect structures with PBEsol, and then, with r²SCAN+rVV10, the best at each charge that the defect held. A relaxation stops, often at its first step in the second functional, once it is predicted to gain under 4 meV more in the first or 8 meV in the second, and that gain is counted. One that runs out of steps may have up to 50 meV left. The size correction (after Kumagai and Oba) uses a static permittivity of 8.7 to 19.7 by axis. Of three sites it is on the one that is lowest at a charge of −1, by 0.84 and 0.92 eV in PBEsol. Its other charges were started only there, and on another site its levels may differ. Of the six sites that Se has, only three were calculated.", "Aligned by the mean electrostatic potential, HSE06's valence-band top lies 0.29 eV below r²SCAN+rVV10's, and its conduction-band bottom 0.21 eV above r²SCAN+rVV10's, whose gap is 0.90 eV with the supercell's settings. Unless it is said below, a deep level stays put while those edges move, so its depth changes by that edge's shift.", "At the level (0/−1) the hole is localised on a pair of Se that were 4.08 Å apart. Its energy is taken from the orbital that it empties, in the distorted cell with that orbital filled, since r²SCAN would spread it out, and moves with the valence-band top from r²SCAN to HSE06. In our tests holes that spread this far over their neighbours came out 0.2 to 0.3 eV too deep in a cell of the usual size. It isn't known whether the defect can turn positive, since no starting structure put a second hole into the first one's distortion.", "At a charge of −1, it has 2 Se at 2.43 Å and 1 In at 2.68 Å, where Se had 2 Se at 2.40 to 2.42 Å and 1 In at 2.77 Å. At a charge of 0 the defect has the localised hole. It is shared by two Se, which close from 4.08 to 3.64 Å and hold 33% and 19% of its orbital.", "These energies put the crystal 85 meV per atom above its competing phases of other formulas, so it is taken as level with them, which narrows the chemical potentials' range or fixes them.", "The following capture's numbers are only for information, and aren't settled, since the carrier is loosely trapped, and in GaN such a one's emission came out 0.8 eV too low. At a charge of 0 the defect can capture an electron from the conduction-band bottom, which frees 1.01 eV. The atoms then move, by 4.4 amu^½ Å in mass-weighted distance, and give 0.29 eV to phonons, so the emission peaks at 0.72 eV. Of that relaxation, 0.08 eV is the correction for the cell's size, mostly for the ions' polarisation beyond it. The motion and its forces are only those within the cell. By the forces that set off that motion, the phonons' mean energy is 16 meV, and so the Huang–Rhys factor is 19. That makes the band 0.16 eV wide at half its height in the cold, and 0.29 eV at 300 K. The two states' parabolas cross 0.45 eV up, which is the classical barrier to capture without light. Any error in HSE06's gap passes into these energies.", "These further numbers aren't settled. A state at a charge of +1 isn't counted, since this method can't put a further, loosely held hole on the same footing as the trapped first one. If it is counted, then by r²SCAN+rVV10's own states, at +1 and −1, without the trapped one, (+1/−1) lies 0.23 eV above the valence-band top.", "With the Fermi level less than 0.45 eV below the conduction-band bottom its energy is below zero, so it would form until it had pushed the Fermi level back. No growth is in equilibrium with so unstable a crystal. Its own atoms' chemical potentials are on average 0.08 eV higher than those that are used, and one element's may be many times that, which would shift the formation energies, but not the levels.", "The remaining notes are on the crystal's structure and ground state.", "Another structure of this formula, one from Alexandria in space group P1 too but with its atoms arranged differently, lies 22 meV per atom below the crystal.", "At its size, the gap in r²SCAN+rVV10 is typically 20 to 40% too narrow, by our tests, and can be under half the real one."]}, "run_times": {"this_property": ["Our DFT code, r²SCAN single point (8 atoms, 48 k-points): 16 s on 4 vCPUs (AMD EPYC).", "Our DFT code, r²SCAN single point (8 atoms, 180 k-points): 14 s on 16 vCPUs (AMD EPYC).", "Our DFT code, r²SCAN single point with band energies (8 atoms, 96 k-points, bands at 298 k-points): 22 s on 16 vCPUs (AMD EPYC).", "Our DFT code, r²SCAN single point with band energies (8 atoms, 96 k-points, bands at 22 k-points): 32 s on 4 vCPUs (AMD EPYC).", "Our DFT code, HSE06 single point with band energies (8 atoms, 72 k-points, bands at 5 k-points): 6.3 min on 16 vCPUs (Intel Xeon).", "Our DFT code, r²SCAN single point with band energies (8 atoms, 96 k-points, bands at 4 k-points): 28 s on 4 vCPUs (Intel Xeon).", "Our DFT code, r²SCAN DFPT Γ-point phonons, permittivity and Born charges with their ground state (8 atoms, 96 k-points, further k-points of its own for the field's response): 4.1 min on 16 vCPUs (Intel Xeon).", "pydefect, finite-size charge corrections, 24 runs: 2 to 3 s each on 4 vCPUs, summing to 56 s.", "Its runs, timed or not, include those on the perfect crystal, and any on an element, but not those behind its hull of competing phases."]}}